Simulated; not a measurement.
{"formula": "MgRh4B4", "space_group": "P4_2/nmc", "property": "optical response and colour of a metal", "method": {"name": "r²SCAN", "program": "dft", "known_error": "In our tests on 21 metals, its reflectance near 633 nm missed the measured one by 4 percentage points in the median, but by 19 to 28 in copper, TiN and AuAl₂, and in an earlier test by 38 in VN."}, "notes": ["The spectrum is that of independent particles, without local fields or spin–orbit coupling. The free electrons' damping isn't calculated, but taken as 0.1 eV. The transitions between bands are smeared by 0.1 eV, and their lifetimes, which would smooth peaks and dips, are left out.", "A reflectance is a flat surface's at normal incidence, and the colour is that of its mirror reflection in daylight. They and ε are means over polarisations. The film is free-standing and has that mean ε, and the sunlight is AM1.5G. The sphere is far smaller than the wavelength, and a value for a range is a mean over photon energy.", "The lowest plasmon is taken as the first energy at which ε₁ rises through zero with an ε₂ under 2, or under 5 if that zero is sharp. The strongest peak of energy loss can lie far higher. Over 8 eV ε₁ often grazes zero, so the plasmon can be many eV wide, and another zero could have counted. Its energy hasn't been tested against measurement."], "values": {"unscreened_plasma_energy_of_free_electrons_eV": 3.79, "least_unscreened_plasma_energy_over_polarisations_eV": 3.66, "polarisation_of_plasmon_and_onset": "none, as they are those of the mean ε", "lowest_plasmon_eV": 22.13, "interband_onset_eV": null, "reflectance_percent": {"450 nm": 50, "550 nm": 52, "633 nm": 52, "650 nm": 51}, "permittivity_at_633_nm": {"ε1": 6.8, "ε2": 22}, "interband_ε2": {"0.5 eV": 34, "0.75 eV": 37, "1 eV": 29, "1.25 eV": 23, "1.5 eV": 20, "2 eV": 22, "3 eV": 16, "5 eV": 7.0}, "colour_CIELAB": {"L*": 77, "a*": 0, "b*": 2, "C*": 2}, "sunlight_absorbed_by_an_opaque_piece_percent": 46, "daylight_through_a_10_nm_film_percent": 21, "width_of_hyperbolic_range_eV": 0.0, "absorption_of_a_small_sphere_in_water_um2_per_um3": {"400 to 700 nm": 13, "700 to 1350 nm": 5.5}, "mean_interband_ε2_from_800_to_2500_nm": 29}, "structure": {"origin_choice": 2, "cell": {"a": 5.315, "c": 7.12}, "sites": [["Mg", "2a", 0.75, 0.25, 0.75], ["Rh", "8g", 0.25, 0.5036, 0.598], ["B", "8g", 0.25, 0.0765, 0.8941]], "relaxed_in": "r²SCAN", "starting_structure": "a calculated one from the Alexandria database"}, "ground_state": {"method": "r²SCAN", "program": "dft", "energy_above_hull_meV_per_atom": 51, "magnetic_order": "none"}, "notes_on_the_results": {"notes": ["The free electrons' plasma energy is 3.79 eV (3.7 across c and 4.0 along c). The mean ε₁ first rises through zero at 0.71 eV, but with an ε₂ of 40 that is too damped to count as a plasmon. The lowest zero that is sharp, or has little loss, is the plasmon at 22.13 eV.", "The mean ε₂ of the transitions between bands is already over 1 at 0.3 eV, the lowest energy that is looked at, so no onset is given. A clear window, in which it stays under 1 just above the plasmon, is looked for only where the plasmon lies under 5 eV.", "At 633 nm, depending on the polarisation, it reflects 53% across c and 49% along c, a contrast of 3 points by the unrounded values.", "The absorption of a small sphere of it in water has no strong, clear peak between 0.5 and 5 eV, but rises to 50 μm² per μm³ by 5 eV. The sphere's plasmon needs ε₁ near −3.5 and a small ε₂.", "From 5.81 eV to 7.28 eV, ε₁ is negative for one polarisation and positive for another, and that is the widest of several such stretches. But to count as hyperbolic it has to be larger in size than ε₂ in both, and no such range is 0.05 eV wide. Within that stretch it comes nearest at 6.24 eV, where ε is 1.4 + 6.3i across c and −1.6 + 7.6i along c."]}, "run_times": {"this_property": ["r²SCAN single point with independent-particle optics (18 atoms, 294 k-points, 147-point k-mesh for the optics, 198 bands, k·p interpolation between the k-points): 1.9 min on 4 vCPUs (Intel Xeon)."]}}